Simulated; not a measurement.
{"formula": "La6AuSn2", "space_group": "P-62m", "property": "Bader charges", "method": {"name": "r²SCAN, with Bader's analysis of the density", "program": "our DFT code", "known_error": "In our tests on over 100 crystals, our DFT code's and VASP's mean charges of an element differed by 0.01 e in the median, and by about 0.3 e at most, in perchlorates, where our DFT code's match a calculation with all the electrons."}, "notes": ["Sites are numbered by element in the order of the structure's list, and are given only where an element's atoms differ by 0.05 e or more.", "A Bader charge is not an oxidation state: in a salt it's usually smaller, and in an alloy it also counts how the atoms share the space.", "Our own script averages the atoms' charges, and gives any maximum of the density on a bond between two like atoms of a non-metal or metalloid to those atoms.", "Electrons between the atoms, as in an electride, count as an atom's unless the density has a maximum there.", "The values leave out spin–orbit coupling.", "The remaining notes are on the crystal's structure and ground state.", "r²SCAN can give a metal moments that are too large, or that the real one lacks, and can choose the wrong order."], "structure": {"cell": {"a": 8.709, "c": 4.542}, "sites": [["La", "3f", 0.4125, 0, 0], ["La", "3g", 0.7524, 0, 0.5], ["Au", "1a", 0, 0, 0], ["Sn", "2d", "1/3", "2/3", 0.5]], "relaxed_in": "r²SCAN", "starting_structure": "a calculated one from the Alexandria database"}, "values": {"mean_charges_e": {"La": 1.01, "Au": -2.21, "Sn": -1.93}, "charges_of_unlike_sites_e": {"La1": 1.05, "La2": 0.97}, "mean_basin_volumes_Å3": {"La": 29.1, "Au": 37.4, "Sn": 43.2}}, "ground_state": {"method": "r²SCAN", "program": "our DFT code", "energy_above_hull_meV_per_atom": 14, "magnetic_order": "ferromagnetic"}, "run_times": {"this_property": ["Our DFT code, r²SCAN single point with Bader charges (9 atoms, 396 k-points, spin-polarised): 2.6 min on 4 vCPUs (AMD EPYC)."]}}